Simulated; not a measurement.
{"formula": "LuAlB4", "space_group": "Pbam", "property": "electric field gradients and quadrupole couplings", "method": {"name": "r²SCAN", "program": "dft", "known_error": "In our tests on 74 crystals, 83 quadrupole couplings of various elements lay typically 10% from the measured ones, and within 25% four times in five, though small ones can be far off."}, "notes": ["The gradients are for atoms at rest. Vzz is the tensor's principal value of largest size. A coupling is the size of eQVzz/h, for the isotope's tabulated quadrupole moment Q (Stone, IAEA, INDC(NDS)-0833, 2021). A site's number counts its element's sites in the structure's order.", "Spin–orbit coupling is left out, which can move the gradients at and beside Lu. In our tests it moved some heavy elements' by next to nothing, and Bi's in Bi₂Se₃ by over half."], "caution": "Some of these results are doubtful; see the notes after them.", "values": {"sites": {"Lu": {"Vzz_1e21_V_per_m2": -3.81, "asymmetry": 0.59, "isotope": "175Lu", "quadrupole_coupling_size_MHz": 321, "highest_NQR_line_MHz": 66.3}, "Al": {"Vzz_1e21_V_per_m2": 0.74, "asymmetry": 0.12, "Vzz_axis": "along c", "isotope": "27Al", "quadrupole_coupling_size_MHz": 2.63, "highest_NQR_line_MHz": 0.788}, "B1": {"Vzz_1e21_V_per_m2": 1.03, "asymmetry": 0.87, "isotope": "11B", "quadrupole_coupling_size_MHz": 1.01, "highest_NQR_line_MHz": 0.566}, "B2": {"Vzz_1e21_V_per_m2": 1.37, "asymmetry": 0.11, "isotope": "11B", "quadrupole_coupling_size_MHz": 1.35, "highest_NQR_line_MHz": 0.675}, "B3": {"Vzz_1e21_V_per_m2": 1.12, "asymmetry": 0.87, "isotope": "11B", "quadrupole_coupling_size_MHz": 1.1, "highest_NQR_line_MHz": 0.613}, "B4": {"Vzz_1e21_V_per_m2": -0.82, "asymmetry": 0.74, "isotope": "11B", "quadrupole_coupling_size_MHz": 0.809, "highest_NQR_line_MHz": 0.44}}}, "structure": {"cell": {"a": 5.883, "b": 11.403, "c": 3.493}, "sites": [["Lu", "4g", 0.1303, 0.1503, 0], ["Al", "4g", 0.1382, 0.4102, 0], ["B", "4h", 0.0253, 0.6935, 0.5], ["B", "4h", 0.1146, 0.5476, 0.5], ["B", "4h", 0.1324, 0.9694, 0.5], ["B", "4h", 0.2084, 0.8126, 0.5]], "relaxed_in": "r²SCAN", "starting_structure": "a measured one from the Crystallography Open Database"}, "ground_state": {"method": "r²SCAN", "program": "dft", "energy_above_hull_meV_per_atom": 0, "magnetic_order": "none"}, "notes_on_the_results": {"notes": ["By Löwdin's projections, Al's p orbital along the axis of Vzz holds 0.46 electrons, and the two across it 0.57 each on average. These counts move charge from anions to cations, so they compare only between sites with like neighbours, and to about 0.03 electron. In our tests an imbalance of under 0.2 electron followed the gradient poorly.", "At Lu, B1, B2, B3 and B4, a coarser mesh of k-points may change the gradient by up to a quarter, or by 0.04 × 10²¹ V/m² where it is small.", "Where the asymmetry is near 1, Vzz's sign and axis say little."]}, "run_times": {"this_property": ["r²SCAN single point with electric field gradients, 2 runs (24 atoms): 12 s (360 k-points) and 22 s (756 k-points) on 16 vCPUs (AMD EPYC).", "r²SCAN single point (24 atoms, 360 k-points): 19 s on 16 vCPUs (AMD EPYC).", "Together these used 14 vCPU-minutes."]}}